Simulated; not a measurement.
{"formula": "MnPdTeO6", "space_group": "P-31c", "property": "band gap", "method": {"name": "HSE06, without phonons or spin–orbit coupling, but for the values that name the coupling", "program": "dft", "known_error": "In our tests on 44 magnetic insulators of 3d metals, HSE06 missed the measured gap, mostly an edge of absorption, by 0.7 eV on average, and was usually too wide."}, "notes": ["Whether the gap is direct is judged in the zone of the magnetic cell, which is 4 times as large as the crystal's primitive cell and folds its bands.", "That is with the moments along c, and is only an estimate, since a magnet's band edges may be other states in the two methods.", "The remaining notes are on the crystal's structure and ground state.", "r²SCAN+U can choose the wrong magnetic order, or give one to a crystal that really has none."], "caution": "The crystal's structure or ground state is in some doubt; see the notes after the results.", "structure": {"cell": {"a": 5.121, "c": 9.242}, "sites": [["Mn", "2b", 0, 0, 0], ["Pd", "2c", "1/3", "2/3", 0.25], ["Te", "2d", "2/3", "1/3", 0.25], ["O", "12i", 0.0089, 0.3587, 0.6347]], "relaxed_in": "r²SCAN+U (U = 1.7 eV on Mn)", "starting_structure": "a calculated one from the Alexandria database"}, "values": {"band_gap_eV": 2.45, "gap_type": "indirect, but nearly direct", "least_direct_gap_eV": 2.47, "band_gap_with_spin_orbit_eV": 2.45, "sizes_of_the_largest_moments_within_atomic_spheres_μB": {"Mn": 4.29}}, "ground_state": {"method": "r²SCAN+U", "program": "dft", "energy_above_hull_meV_per_atom": 0, "band_gap_eV": 1.54, "band_gap_with_spin_orbit_eV": 1.54, "magnetic_order": "antiferromagnetic"}, "notes_on_the_results": {"notes": ["Spin–orbit coupling doesn't change the gap in r²SCAN+U on this structure, and so is taken not to change HSE06's.", "The remaining notes are on the crystal's structure and ground state.", "A non-collinear magnetic order, of which none was calculated, is likely to be lower."]}, "run_times": {"this_property": ["HSE06 single point with band energies (72 atoms, 6 k-points, bands at 3 k-points, spin-polarised): 2.2 min on 32 vCPUs (AMD EPYC)."]}}